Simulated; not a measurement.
{"material": "amorphous Sc₂Si₂O₇ on monolayer MoS₂", "family": "amorphous insulators on monolayer channels", "design": {"channel": "MoS2", "host": "Si", "guest": "Sc", "share": 0.5, "nitrogen": 0}, "what": "one periodic stack of amorphous Sc₂Si₂O₇ and monolayer MoS₂, with two interfaces", "formula": "Mo12Sc22H8O81S24Si22", "method": "A stack is periodic, with one perfect trigonal prismatic sheet of 12 formula units between the two faces of a film of the insulator. The film was melted and quenched alone by the learned potential PET-MAD, with every mass set to 25 u, and four hydrogens on each face, which extra anions balance (two H₂O in an oxide). Restraints kept it within 21 Å, the anions apart, and each hydrogen on an anion near its face. That potential, with D3's dispersion, laid the sheet on the film and set the stack's height. Then r²SCAN+rVV10 relaxed its atoms for up to about eight steps at Γ, and r²SCAN at one other k-point lined up the sheet and the film's middle by the potentials at their atoms. The insulator's edges are medians over 6 cells of the glass alone, which PET-MAD quenched and r²SCAN relaxed. They are from PBE0 with 1/ε∞ of exact exchange, in one snapshot of PET-MAD's zero-point and 300 K vibrations. The sheet is cut from the 2H crystal, as r²SCAN+rVV10 relaxes that. Its edges are the free sheet's in HSE06, each moved as spin–orbit coupling moves r²SCAN's. The code is our DFT code, but for the crystal, the spin–orbit shifts and the glass's ε∞, which are VASP's.", "check_against_measurements": {"summary": "This method failed its check, against 20 barriers for holes by photoemission on MoS₂ and WS₂ of one or more layers. A change of insulator was 1.31 eV off (root mean square), where 0.5 was allowed and predicting no change gives 1.28. The values were 1.0 eV off, and the worst, one each of TiO₂ and ZnO, 2.5 eV. Three changes of channel on silica were 0.95 eV off, against 0.57. Six conduction edges by internal photoemission were from 0.4 eV too low to 1.4 eV too high. These figures are from before hydrogen was tethered to the anions in the melt. The channel's gap, which the barrier for electrons subtracts, is unchecked, as are the density, the permittivity and the bonds.", "properties": {}}, "caveats": ["The barriers rest on the dipoles of the film's faces, which the potential and the assumed amount of hydrogen set, and the standard errors leave that out. The potential feels no long-range field, and nothing keeps a film unpolarised. So a stack's barriers are for the film's middle, between faces whose own can differ by 2 eV. An insulator that is grown on a sheet may meet it quite differently, and its screening of the sheet's gap isn't included.", "A stack has a gap if r²SCAN gives it over 0.3 eV at its one k-point. The others are averaged in, and the mean is unsound if they are the majority.", "By our own rule, a cell is partly crystallised if its cations' strongest Bragg peak is over half a perfect crystal's. Glassy ones have 0.15 to 0.4 of it, and some lie between.", "The hybrid's gaps of these glasses can miss those of real films by about 2 eV either way. Silica's is 9.9 eV against a measured 8.9 (Afanas'ev and Stesmans, 2000).", "The quick quench leaves defects in some films, such as molecules of water, or silicon with under four anions."], "against_photoemission": "This very pair wasn't compared. In the check's SiO₂ on monolayer MoS₂, the insulator's conduction edge over the channel's valence edge is 1.41 eV above one group's measured value. In the check's SiO₂ on multilayer MoS₂, the insulator's conduction edge over the channel's valence edge is 0.97 eV above one group's measured value. This design may miss by another amount.", "this_stack": {"electron_barrier_ev": 2.914, "hole_barrier_ev": 2.461, "r2scan_gap_at_one_k_point_ev": 2.134}, "mean_of_all_stacks": {"electron_barrier_ev": 2.617, "hole_barrier_ev": 2.756, "percent_with_a_gap": 100.0}, "partly_crystallised": false, "strongest_bragg_peak_of_the_cations": 0.21, "closest_pair_across_without_hydrogen": {"atoms": "S–O", "angstrom": 2.92}, "hydrogens_on_no_anion": 0, "quench_ps": 14.7, "structure_from_learned_potential": {"lattice_angstrom": [[11.0, 0.0, 0.0], [-5.5, 9.526, 0.0], [0.0, 0.0, 25.758]], "sites_fractional": [["Mo", 0.1558, 0.6501, 0.0628], ["S", 0.8233, 0.3181, 0.0027], ["S", 0.823, 0.3165, 0.1234], ["Mo", 0.3224, 0.9835, 0.0626], ["S", 0.9891, 0.65, 0.0029], ["S", 0.9905, 0.6513, 0.1236], ["Mo", 0.1558, 0.1506, 0.063], ["S", 0.8226, 0.8162, 0.0025], ["S", 0.8226, 0.8183, 0.1231], ["Mo", 0.3224, 0.483, 0.0629], ["S", 0.9907, 0.1517, 0.0023], ["S", 0.989, 0.1506, 0.123], ["Mo", 0.4895, 0.8169, 0.0623], ["S", 0.1564, 0.4837, 0.0025], ["S", 0.1563, 0.4844, 0.1232], ["Mo", 0.4868, 0.3145, 0.0638], ["S", 0.1554, 0.9838, 0.0025], ["S", 0.156, 0.9839, 0.1233], ["Mo", 0.6553, 0.6506, 0.0632], ["S", 0.3226, 0.3164, 0.0029], ["S", 0.3213, 0.317, 0.1238], ["Mo", 0.8238, 0.9848, 0.0622], ["S", 0.4892, 0.6491, 0.0024], ["S", 0.4888, 0.6505, 0.123], ["Mo", 0.6562, 0.1511, 0.0625], ["S", 0.322, 0.8166, 0.0021], ["S", 0.3224, 0.8169, 0.1226], ["Mo", 0.8237, 0.4835, 0.0637], ["S", 0.489, 0.1508, 0.0026], ["S", 0.4891, 0.1489, 0.1234], ["Mo", 0.9894, 0.8169, 0.0631], ["S", 0.6539, 0.4809, 0.0049], ["S", 0.6555, 0.4837, 0.1238], ["Mo", 0.9899, 0.3173, 0.0628], ["S", 0.6566, 0.9849, 0.0019], ["S", 0.6579, 0.9854, 0.1218], ["O", 0.0425, 0.2515, 0.6754], ["O", 0.3634, 0.9821, 0.3875], ["O", 0.7693, 0.5712, 0.8966], ["O", 0.4352, 0.3845, 0.4826], ["Sc", 0.864, 0.3179, 0.6505], ["O", 0.4983, 0.3322, 0.8507], ["O", 0.3478, 0.5862, 0.8346], ["O", 0.8858, 0.8402, 0.4463], ["Sc", 0.2894, 0.6832, 0.489], ["Sc", 0.665, 0.4928, 0.8223], ["Si", 0.2343, 0.5267, 0.7885], ["O", 0.7481, 0.4201, 0.6458], ["Sc", 0.2033, 0.3217, 0.6232], ["Si", 0.0064, 0.4148, 0.3366], ["O", 0.8337, 0.6245, 0.5772], ["O", 0.9726, 0.3892, 0.3992], ["O", 0.269, 0.9365, 0.562], ["O", 0.444, 0.1558, 0.5036], ["O", 0.0783, 0.1082, 0.5984], ["O", 0.8291, 0.2286, 0.7909], ["O", 0.6965, 0.7397, 0.2862], ["O", 0.0817, 0.8403, 0.638], ["O", 0.2631, 0.4168, 0.7543], ["O", 0.5981, 0.6532, 0.5282], ["O", 0.1309, 0.8077, 0.3392], ["Si", 0.9743, 0.2567, 0.4263], ["Si", 0.6968, 0.5, 0.6057], ["O", 0.9904, 0.0978, 0.7927], ["O", 0.3959, 0.8887, 0.485], ["Si", 0.4106, 0.1802, 0.8241], ["O", 0.5523, 0.0435, 0.5634], ["Sc", 0.7594, 0.1192, 0.5446], ["Si", 0.9147, 0.3938, 0.7796], ["O", 0.4036, 0.4196, 0.3659], ["O", 0.0618, 0.0016, 0.7049], ["O", 0.7751, 0.1079, 0.6236], ["Sc", 0.6571, 0.7617, 0.6674], ["O", 0.1276, 0.8343, 0.439], ["Sc", 0.2783, 0.2438, 0.4188], ["O", 0.8273, 0.6872, 0.362], ["Si", 0.0457, 0.8985, 0.4696], ["Si", 0.4125, 0.0009, 0.5279], ["O", 0.4941, 0.8197, 0.2154], ["O", 0.5393, 0.6654, 0.7319], ["Sc", 0.8277, 0.8986, 0.7765], ["Si", 0.7799, 0.1263, 0.342], ["Sc", 0.5522, 0.0173, 0.647], ["O", 0.6447, 0.5947, 0.4365], ["Sc", 0.9153, 0.0453, 0.6506], ["O", 0.9092, 0.6914, 0.2695], ["O", 0.9268, 0.4349, 0.7176], ["O", 0.3261, 0.6726, 0.5623], ["O", 0.6438, 0.1307, 0.3647], ["O", 0.1694, 0.4619, 0.3285], ["Sc", 0.0489, 0.1547, 0.5238], ["O", 0.4002, 0.5936, 0.4525], ["O", 0.0352, 0.5245, 0.6125], ["O", 0.0699, 0.4553, 0.8052], ["Sc", 0.3778, 0.8273, 0.2672], ["O", 0.3147, 0.176, 0.7743], ["O", 0.465, 0.7417, 0.3231], ["O", 0.8283, 0.4756, 0.7961], ["Si", 0.0505, 0.6908, 0.292], ["O", 0.2691, 0.6655, 0.7542], ["O", 0.3147, 0.2695, 0.6781], ["Si", 0.0255, 0.4447, 0.5576], ["O", 0.9177, 0.2207, 0.4843], ["O", 0.1799, 0.1138, 0.3495], ["O", 0.6799, 0.8092, 0.3829], ["Si", 0.4851, 0.0907, 0.3475], ["O", 0.527, 0.8103, 0.6313], ["Si", 0.6372, 0.819, 0.323], ["O", 0.851, 1.0, 0.5335], ["O", 0.5877, 0.42, 0.7406], ["O", 0.6379, 0.4843, 0.3035], ["O", 0.8165, 0.8483, 0.62], ["O", 0.7051, 0.693, 0.8159], ["O", 0.3766, 0.2922, 0.2754], ["O", 0.4068, 0.0848, 0.6528], ["Si", 0.7681, 0.6469, 0.3031], ["O", 0.4806, 0.2379, 0.3556], ["Sc", 0.5357, 0.7141, 0.8053], ["O", 0.114, 0.3589, 0.5578], ["O", 0.0775, 0.5733, 0.5155], ["O", 0.8591, 0.3236, 0.5636], ["Si", 0.3652, 0.6817, 0.622], ["O", 0.32, 0.0652, 0.8688], ["Sc", 0.474, 0.2023, 0.7169], ["O", 0.62, 0.5579, 0.6457], ["Si", 0.0516, 0.8486, 0.6993], ["O", 0.6678, 0.9201, 0.806], ["O", 0.0084, 0.8403, 0.5279], ["O", 0.5949, 0.3889, 0.562], ["Sc", 0.6437, 0.0696, 0.7671], ["O", 0.8754, 0.1205, 0.3894], ["O", 0.7724, 0.9408, 0.7102], ["O", 0.1722, 0.7234, 0.2513], ["O", 0.3449, 0.532, 0.6437], ["Sc", 0.8025, 0.7952, 0.5481], ["O", 0.6579, 0.1784, 0.6988], ["Si", 0.5199, 0.5641, 0.4779], ["Sc", 0.3321, 0.5754, 0.3722], ["O", 0.7165, 0.9836, 0.307], ["Si", 0.4831, 0.3689, 0.3246], ["O", 0.8967, 0.7326, 0.7209], ["O", 0.3173, 0.2448, 0.5684], ["O", 0.517, 0.1421, 0.7919], ["O", 0.4468, 0.0213, 0.2912], ["O", 0.9758, 0.5352, 0.3172], ["Si", 0.2961, 0.7925, 0.7163], ["Sc", 0.1597, 0.2027, 0.7393], ["O", 0.1404, 0.297, 0.4294], ["Sc", 0.0544, 0.712, 0.5778], ["O", 0.2534, 0.7003, 0.403], ["Si", 0.4508, 0.2922, 0.5318], ["O", 0.277, 0.7395, 0.656], ["O", 0.1337, 0.0705, 0.4677], ["Sc", 0.4431, 0.473, 0.7038], ["O", 0.8879, 0.2663, 0.3092], ["Sc", 0.7938, 0.519, 0.7163], ["Sc", 0.2356, 0.0538, 0.6149], ["Si", 0.7616, 0.7349, 0.4081], ["O", 0.4574, 0.9194, 0.7223], ["Si", 0.2226, 0.8278, 0.3922], ["O", 0.1784, 0.8389, 0.7294], ["H", 0.3739, 0.3471, 0.2468], ["H", 0.2228, 0.1631, 0.317], ["H", 0.5899, 0.8806, 0.2054], ["H", 0.1583, 0.0173, 0.3447], ["H", 0.2598, 0.9715, 0.8566], ["H", 0.7296, 0.5219, 0.9292], ["H", 0.9451, 0.1525, 0.8021], ["H", 0.7929, 0.6672, 0.9025]]}, "structure_after_r2scan": {"lattice_angstrom": [[11.0, 0.0, 0.0], [-5.5, 9.526, 0.0], [0.0, 0.0, 25.758]], "sites_fractional": [["Mo", 0.15, 0.6259, 0.0614], ["S", 0.8173, 0.294, 0.0008], ["S", 0.8169, 0.2919, 0.1222], ["Mo", 0.3166, 0.9588, 0.0613], ["S", 0.9834, 0.6255, 0.0012], ["S", 0.9842, 0.6264, 0.1226], ["Mo", 0.1498, 0.1258, 0.0615], ["S", 0.8166, 0.7915, 0.0007], ["S", 0.8168, 0.7937, 0.122], ["Mo", 0.317, 0.4593, 0.0616], ["S", 0.9846, 0.1268, 0.0003], ["S", 0.9828, 0.1255, 0.1218], ["Mo", 0.4833, 0.7926, 0.061], ["S", 0.1506, 0.4594, 0.0008], ["S", 0.1498, 0.4591, 0.1221], ["Mo", 0.4817, 0.2907, 0.0623], ["S", 0.1496, 0.9588, 0.0009], ["S", 0.1501, 0.9589, 0.1222], ["Mo", 0.6495, 0.6263, 0.0619], ["S", 0.3168, 0.2922, 0.0011], ["S", 0.3157, 0.2923, 0.1226], ["Mo", 0.8176, 0.9598, 0.0605], ["S", 0.4834, 0.6254, 0.0007], ["S", 0.483, 0.6269, 0.1222], ["Mo", 0.6502, 0.1268, 0.061], ["S", 0.3162, 0.7923, 0.0005], ["S", 0.3168, 0.7922, 0.1216], ["Mo", 0.8175, 0.4594, 0.0623], ["S", 0.4825, 0.126, 0.0008], ["S", 0.4833, 0.1243, 0.1224], ["Mo", 0.9833, 0.7921, 0.0617], ["S", 0.6483, 0.4571, 0.003], ["S", 0.6496, 0.4592, 0.1228], ["Mo", 0.9835, 0.2926, 0.0613], ["S", 0.65, 0.9599, 0.0001], ["S", 0.652, 0.9606, 0.1203], ["O", 0.0473, 0.2574, 0.6767], ["O", 0.3624, 0.9901, 0.3893], ["O", 0.7749, 0.5725, 0.8964], ["O", 0.4361, 0.3912, 0.483], ["Sc", 0.864, 0.3255, 0.6506], ["O", 0.4978, 0.333, 0.8517], ["O", 0.3475, 0.5884, 0.8366], ["O", 0.8833, 0.8481, 0.4476], ["Sc", 0.2891, 0.6886, 0.4895], ["Sc", 0.6636, 0.4935, 0.8229], ["Si", 0.2373, 0.533, 0.7895], ["O", 0.7496, 0.4292, 0.6471], ["Sc", 0.2065, 0.3304, 0.624], ["Si", 0.0052, 0.4213, 0.337], ["O", 0.8332, 0.6306, 0.5769], ["O", 0.9728, 0.3959, 0.3997], ["O", 0.2694, 0.9451, 0.5645], ["O", 0.442, 0.1623, 0.5045], ["O", 0.0789, 0.1153, 0.5992], ["O", 0.835, 0.2352, 0.789], ["O", 0.6961, 0.7468, 0.2873], ["O", 0.0799, 0.8376, 0.639], ["O", 0.2656, 0.4236, 0.7548], ["O", 0.5987, 0.6595, 0.5282], ["O", 0.1374, 0.8147, 0.3379], ["Si", 0.9775, 0.2647, 0.4266], ["Si", 0.6975, 0.5074, 0.6064], ["O", 0.9931, 0.0945, 0.7911], ["O", 0.3883, 0.894, 0.4856], ["Si", 0.4129, 0.1825, 0.8237], ["O", 0.5523, 0.049, 0.563], ["Sc", 0.7611, 0.1258, 0.5445], ["Si", 0.9177, 0.4009, 0.779], ["O", 0.4048, 0.4266, 0.3666], ["O", 0.08, 0.0141, 0.7003], ["O", 0.7775, 0.1156, 0.6234], ["Sc", 0.659, 0.7702, 0.6679], ["O", 0.1211, 0.8378, 0.4372], ["Sc", 0.2809, 0.2511, 0.4191], ["O", 0.831, 0.6999, 0.3627], ["Si", 0.0448, 0.9055, 0.4693], ["Si", 0.4101, 0.0073, 0.529], ["O", 0.5005, 0.8363, 0.2166], ["O", 0.5461, 0.6743, 0.7335], ["Sc", 0.8253, 0.8952, 0.7774], ["Si", 0.7796, 0.1328, 0.3431], ["Sc", 0.5534, 0.025, 0.6464], ["O", 0.6443, 0.6003, 0.4362], ["Sc", 0.9162, 0.0526, 0.6508], ["O", 0.9106, 0.7001, 0.2701], ["O", 0.9299, 0.4446, 0.7172], ["O", 0.3265, 0.6787, 0.5627], ["O", 0.6434, 0.1358, 0.3667], ["O", 0.1682, 0.4682, 0.3287], ["Sc", 0.053, 0.1621, 0.525], ["O", 0.4005, 0.5996, 0.4527], ["O", 0.0353, 0.531, 0.6124], ["O", 0.0728, 0.4654, 0.805], ["Sc", 0.3754, 0.8339, 0.2674], ["O", 0.3202, 0.1824, 0.7735], ["O", 0.4635, 0.7482, 0.323], ["O", 0.8296, 0.4807, 0.7959], ["Si", 0.0511, 0.6966, 0.2916], ["O", 0.2807, 0.676, 0.7561], ["O", 0.3192, 0.2796, 0.678], ["Si", 0.0251, 0.4505, 0.5576], ["O", 0.9223, 0.2283, 0.4847], ["O", 0.1808, 0.1233, 0.3493], ["O", 0.6769, 0.8152, 0.3838], ["Si", 0.4851, 0.0969, 0.3492], ["O", 0.5291, 0.8187, 0.6314], ["Si", 0.6354, 0.8255, 0.3237], ["O", 0.854, 0.0076, 0.5342], ["O", 0.592, 0.4295, 0.7417], ["O", 0.6415, 0.4928, 0.3054], ["O", 0.8185, 0.855, 0.6205], ["O", 0.7024, 0.6941, 0.8178], ["O", 0.3811, 0.3012, 0.2761], ["O", 0.4092, 0.093, 0.6532], ["Si", 0.7703, 0.6562, 0.3041], ["O", 0.4817, 0.2451, 0.3568], ["Sc", 0.5349, 0.7195, 0.8074], ["O", 0.1143, 0.3655, 0.5586], ["O", 0.0776, 0.5789, 0.5153], ["O", 0.8585, 0.3304, 0.5635], ["Si", 0.3676, 0.689, 0.6223], ["O", 0.3206, 0.063, 0.8668], ["Sc", 0.4799, 0.2114, 0.7169], ["O", 0.6229, 0.5671, 0.6466], ["Si", 0.0574, 0.8557, 0.7001], ["O", 0.67, 0.9245, 0.8059], ["O", 0.0106, 0.8491, 0.5279], ["O", 0.5927, 0.3937, 0.5639], ["Sc", 0.6496, 0.0756, 0.7663], ["O", 0.878, 0.1283, 0.3898], ["O", 0.7777, 0.9478, 0.7108], ["O", 0.1702, 0.7265, 0.25], ["O", 0.3496, 0.5407, 0.6444], ["Sc", 0.804, 0.8023, 0.5482], ["O", 0.6617, 0.186, 0.6981], ["Si", 0.5204, 0.5702, 0.478], ["Sc", 0.331, 0.5807, 0.3727], ["O", 0.7162, 0.9905, 0.308], ["Si", 0.4861, 0.377, 0.3257], ["O", 0.9025, 0.7478, 0.7244], ["O", 0.3145, 0.2516, 0.5685], ["O", 0.5232, 0.1497, 0.7914], ["O", 0.4464, 0.0265, 0.2931], ["O", 0.9753, 0.5423, 0.3178], ["Si", 0.3014, 0.7994, 0.7172], ["Sc", 0.1633, 0.2091, 0.739], ["O", 0.1446, 0.3075, 0.4288], ["Sc", 0.0537, 0.7173, 0.5773], ["O", 0.2538, 0.7068, 0.4034], ["Si", 0.4495, 0.2987, 0.5327], ["O", 0.2786, 0.7438, 0.6573], ["O", 0.1346, 0.0774, 0.467], ["Sc", 0.447, 0.482, 0.7048], ["O", 0.8853, 0.273, 0.3099], ["Sc", 0.7978, 0.5305, 0.7173], ["Sc", 0.2322, 0.0592, 0.6184], ["Si", 0.7609, 0.7427, 0.4087], ["O", 0.462, 0.928, 0.7218], ["Si", 0.2229, 0.8341, 0.3925], ["O", 0.1824, 0.8437, 0.7307], ["H", 0.383, 0.355, 0.2464], ["H", 0.2223, 0.1708, 0.3164], ["H", 0.5979, 0.9046, 0.2115], ["H", 0.1545, 0.0255, 0.3444], ["H", 0.2622, 0.9694, 0.8539], ["H", 0.7316, 0.5207, 0.9282], ["H", 0.9504, 0.1511, 0.8011], ["H", 0.793, 0.667, 0.902]]}, "definitions": "The barrier for holes is the channel's valence edge less the insulator's, and that for electrons is the insulator's conduction edge less the channel's. By our own rule, the glass's valence edge passes over one filled level for every 20 anions, which in oxides usually puts it 0.2 to 0.7 eV under the highest, and with nitrogen can put it further. Its conduction edge passes over up to as many empty levels that are spread over fewer than ten atoms.", "run_times": ["r²SCAN and HSE06 on the channel in our DFT code, 2 runs (3 to 12 atoms): 8 to 30 s each on 16 vCPUs (AMD EPYC, Intel Xeon).", "melt, quench and vibrations of the glass with PET-MAD, 6 runs (110 atoms): 1,724 to 2,504 s each on 4 vCPUs (AMD EPYC).", "r²SCAN relaxation of the glass in our DFT code, 6 runs (110 atoms): 144 to 370 s each on 16 vCPUs (AMD EPYC, Intel Xeon).", "levels of the glass in our DFT code, once with HSE06 and twice with dielectric-dependent PBE0, 6 runs (110 atoms): 204 to 1,012 s each on 16 vCPUs (AMD EPYC).", "melt and quench of the film with PET-MAD, 16 runs (133 atoms): 1,835 to 2,863 s each on 4 vCPUs (AMD EPYC).", "relaxation of the sheet on the film with PET-MAD and D3, 16 runs (169 atoms): 465 to 629 s each on 4 vCPUs (AMD EPYC).", "r²SCAN+rVV10 relaxation of the stack in our DFT code, 16 runs (169 atoms): 57 to 307 s each on 16 vCPUs (AMD EPYC, Intel Xeon)."]}